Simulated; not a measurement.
{"material": "F-43m BN(110) on monolayer ZrS₂", "what": "A dielectric film's permittivity, and the inverse capacitance of its ideal interface, calculated in r²SCAN+rVV10", "check_against_measurements": "The interface capacitance from this method failed its check against measurements, so it is only an ideal, abrupt interface's and shouldn't be taken for a real device's. On six measured capacitors it did worse than guessing, being about 60 m²/F too low for two of amorphous Al₂O₃, for which sapphire stood in, and from 7 too low to 9 too high for the others. The permittivities were far better than guessing, but also missed the bars that were set beforehand: the static one through a few crystals with soft modes, and the electronic one narrowly.", "cell": {"method": "Both lattices are from r²SCAN+rVV10 in VASP, and the channel is strained to fit the film. This is the pair's smallest fit, whose faces needn't be those that would grow. The learned potential PET-MAD, with D3's dispersion, relaxed 32 placings and chose the endings and how the two lie, on a thicker channel that was then cut to one layer. r²SCAN+rVV10 in our DFT code then relaxed the stack to 0.01 eV/Å, within any symmetry that it nearly had, and with the channel's furthest plane of atoms held where that potential left it. The DFT runs have no spin. It wasn't searched for unstable modes, and nothing tests whether the two would react.", "film": {"bulk_lattice_lengths_A": [3.611, 3.611, 3.611], "atoms": 170, "thickness_between_outer_atoms_A": 20.4, "plane_at_the_interface_before_relaxing": "5 B and 5 N"}, "channel": {"bulk_lattice_lengths_A": [3.678, 3.678, 5.856], "atoms": 12, "thickness_between_outer_atoms_A": 2.9, "plane_at_the_interface_before_relaxing": "4 S", "strain_in_the_plane": "+0.2% and −1.8%"}, "shortest_distance_across": "3.22 Å, from the channel's S to the film's N"}, "warnings": ["The film meets the channel with a bare cut of its crystal, whose atoms lack neighbours. A real, passivated face may lie further off, and each Å of vacuum adds 11.3 m²/F."], "definitions": "The permittivity is along the film's normal. For a film of thickness t, 1/C per area is t/(ε ε₀) plus this one interface's inverse capacitance, and a capacitor's other interface adds its own. t counts from where the film would begin if all its atoms had the density of its middle, and each Å by which that plane is moved into the film adds 11.29/ε m²/F. A negative value only means that the film acts thinner than t. The added oxide thickness is the same quantity in Å of SiO₂. The channel's quantum capacitance is left out, and is a further term in series, which can be far larger. Here t counts from 2.44 Å above the channel's highest atom. Our DFT code's own output counts t from the input's dielectric_boundary, midway between the two sides, so it prints another value.", "with_relaxed_ions": {"method": "r²SCAN+rVV10, on 8×2 k-points with 0.026 eV of Fermi–Dirac smearing. A charged sheet over the film draws in 3×10¹² electrons per cm², and the values come from a straight line through the potential's change in the film. The ions relax in its field, at 0 K, with the film free along its normal and in shear but clamped in its plane. Constant forces cancel those that the first relaxation left.", "program": "Our DFT code (PAW, 500 eV)", "known_error": "The permittivity was a median of 4% from measurements at room temperature, on 39 crystals, but four of the five measured above 30 came out 18 to 110% too high. The inverse capacitance failed its check, and in trials on about 40 stacks a thicker film, a tighter relaxation or an electrode's finer k-mesh moved it by up to 0.8 m²/F, but for one that then fell into another structure.", "errors_from_the_lines_bend_and_any_leak_alone": {"permittivity": 0.03, "inverse_capacitance_m2_per_F": 0.08}, "static_permittivity": 7.14, "inverse_interface_capacitance_m2_per_F": 9.8, "added_oxide_thickness_A": 3.4}, "with_frozen_ions": {"method": "r²SCAN+rVV10, on 8×2 k-points with 0.026 eV of Fermi–Dirac smearing. A charged sheet over the film draws in 3×10¹² electrons per cm², and the values come from a straight line through the potential's change in the film. The ions are frozen.", "program": "Our DFT code (PAW, 500 eV)", "known_error": "The permittivity was 5% too high on average, against 36 measured crystals. This inverse capacitance wasn't compared with measurements. A k-mesh twice as fine moved it by up to 0.3 m²/F on ten electrodes. VASP repeated it within 0.5 on five of the six stacks that had a value in both codes.", "errors_from_the_lines_bend_and_any_leak_alone": {"permittivity": 0.02, "inverse_capacitance_m2_per_F": 0.1}, "electronic_permittivity": 4.47, "inverse_interface_capacitance_m2_per_F": 11.1, "added_oxide_thickness_A": 3.8}, "bulk_crystal": {"method": "The dielectric response of the film's bulk crystal in r²SCAN+rVV10, along the film's normal, at 0 K and in a fixed cell", "program": "our DFT code", "known_error": "Against measurements, the electronic value was 5% too high on average (41 crystals). The static one was a median of 5% off (43), but up to 60% too high where a mode is soft, and over three times too high in rutile.", "pressure_at_this_lattice_GPa": -1.2, "static_permittivity": 6.94, "electronic_permittivity": 4.47}, "structure": {"about": "As relaxed above. The first 170 atoms are the film's.", "cell_in_the_plane_A": [[0.0, 3.611], [-12.765, 0.0]], "symbols": "B N B N B N B N B N B N B N B N B N B N B N B N B N B N B N B N B N B N B N B N B N B N B N B N B N B N B N B N B N B N B N B N B N B N B N B N B N B N B N B N B N B N B N B N B N B N B N B N B N B N B N B N B N B N B N B N B N B N B N B N B N B N B N B N B N B N B N B N B N B N B N B N B N B N B N B N B N B N B N B N B N B N B N B N B N S Zr S S Zr S S Zr S S Zr S", "positions_A": "-10.27 3.87 32.20; -8.99 3.20 32.41; -8.99 2.24 31.19; -10.27 1.36 31.17; -10.27 4.04 29.85; -8.99 3.15 29.86; -8.99 2.25 28.59; -10.27 1.35 28.59; -10.27 4.05 27.31; -8.99 3.15 27.31; -8.99 2.25 26.03; -10.27 1.34 26.03; -10.27 4.05 24.76; -8.99 3.15 24.76; -8.99 2.25 23.48; -10.27 1.34 23.48; -10.27 0.44 22.21; -8.99 3.15 22.21; -8.99 2.25 20.93; -10.27 1.34 20.93; -10.27 4.05 19.66; -8.99 3.15 19.66; -8.99 2.25 18.38; -10.27 1.34 18.38; -10.27 0.44 17.11; -8.99 3.15 17.11; -8.99 2.25 15.83; -10.27 1.34 15.83; -10.27 4.04 14.57; -8.99 3.15 14.57; -8.99 2.24 13.23; -10.27 1.36 13.26; -10.27 3.87 12.22; -8.99 3.20 12.02; -7.72 3.87 32.20; -6.44 3.20 32.41; -6.44 2.24 31.19; -7.72 1.36 31.17; -7.72 4.04 29.85; -6.44 3.15 29.86; -6.44 2.25 28.59; -7.72 1.35 28.59; -7.72 4.05 27.31; -6.44 3.15 27.31; -6.44 2.25 26.03; -7.72 1.34 26.03; -7.72 4.05 24.76; -6.44 3.15 24.76; -6.44 2.25 23.48; -7.72 1.34 23.48; -7.72 0.44 22.21; -6.44 3.15 22.21; -6.44 2.25 20.93; -7.72 1.34 20.93; -7.72 4.05 19.66; -6.44 3.15 19.66; -6.44 2.25 18.38; -7.72 1.34 18.38; -7.71 0.44 17.11; -6.44 3.15 17.11; -6.44 2.25 15.83; -7.71 1.34 15.83; -7.71 4.04 14.57; -6.44 3.15 14.56; -6.44 2.24 13.23; -7.72 1.36 13.25; -7.72 3.87 12.22; -6.44 3.21 12.01; -5.16 3.87 32.20; -3.89 3.20 32.41; -3.89 2.24 31.19; -5.16 1.36 31.17; -5.16 4.04 29.85; -3.89 3.15 29.86; -3.89 2.25 28.59; -5.16 1.35 28.59; -5.16 4.05 27.31; -3.89 3.15 27.31; -3.89 2.25 26.03; -5.16 1.34 26.03; -5.16 4.05 24.76; -3.89 3.15 24.76; -3.89 2.25 23.48; -5.16 1.34 23.48; -5.16 0.44 22.21; -3.89 3.15 22.21; -3.89 2.25 20.93; -5.16 1.34 20.93; -5.16 4.05 19.66; -3.89 3.15 19.66; -3.89 2.25 18.38; -5.16 1.34 18.38; -5.16 0.44 17.11; -3.89 3.15 17.11; -3.89 2.25 15.83; -5.16 1.34 15.83; -5.16 4.04 14.57; -3.89 3.15 14.56; -3.89 2.24 13.22; -5.16 1.36 13.25; -5.16 3.87 12.22; -3.89 3.20 12.01; -2.61 3.87 32.20; -1.33 3.20 32.41; -1.33 2.24 31.19; -2.61 1.36 31.17; -2.61 4.04 29.85; -1.33 3.15 29.86; -1.33 2.25 28.59; -2.61 1.35 28.59; -2.61 4.05 27.31; -1.33 3.15 27.31; -1.33 2.25 26.03; -2.61 1.34 26.03; -2.61 4.05 24.76; -1.33 3.15 24.76; -1.33 2.25 23.48; -2.61 1.34 23.48; -2.61 0.44 22.21; -1.33 3.15 22.21; -1.33 2.25 20.93; -2.61 1.34 20.93; -2.61 4.05 19.66; -1.33 3.15 19.66; -1.33 2.25 18.38; -2.61 1.34 18.38; -2.61 0.44 17.11; -1.33 3.15 17.11; -1.33 2.25 15.83; -2.61 1.35 15.83; -2.61 4.04 14.57; -1.33 3.15 14.56; -1.33 2.24 13.22; -2.61 1.36 13.25; -2.61 3.87 12.21; -1.33 3.20 12.01; -0.06 3.87 32.20; -11.54 3.20 32.41; -11.54 2.24 31.19; -0.06 1.36 31.17; -12.82 4.04 29.85; -11.54 3.15 29.86; -11.54 2.25 28.59; -12.82 1.35 28.59; -0.06 4.05 27.31; -11.54 3.15 27.31; -11.54 2.25 26.03; -12.82 1.34 26.03; -12.82 4.05 24.76; -11.54 3.15 24.76; -11.54 2.25 23.48; -0.06 1.34 23.48; -12.82 0.44 22.21; -11.54 3.15 22.21; -11.54 2.25 20.93; -12.82 1.34 20.93; -0.06 4.05 19.66; -11.54 3.15 19.66; -11.55 2.25 18.38; -12.82 1.34 18.38; -12.82 0.44 17.11; -11.55 3.15 17.11; -11.55 2.25 15.83; -0.06 1.34 15.83; -12.82 4.04 14.57; -11.55 3.15 14.56; -11.54 2.24 13.23; -12.82 1.36 13.25; -12.82 3.87 12.22; -11.54 3.21 12.01; -3.57 2.17 6.01; -4.66 0.36 7.45; -2.55 0.37 8.93; -0.41 0.36 6.02; -1.46 2.17 7.48; -12.11 2.16 8.92; -9.97 2.17 6.00; -11.04 0.36 7.45; -8.92 0.37 8.90; -6.77 0.36 6.00; -7.85 2.17 7.45; -5.73 2.16 8.91"}, "run_times": ["structure search with the learned potential PET-MAD and D3 (194 atoms): 962 s on 16 vCPUs (AMD EPYC).", "r²SCAN+rVV10 relaxation of the stack in our DFT code (182 atoms): 200 s on 32 vCPUs (AMD EPYC).", "r²SCAN+rVV10 gating of the stack with frozen ions in our DFT code (182 atoms): 363 s on 16 vCPUs (AMD EPYC).", "r²SCAN+rVV10 gating of the stack with relaxed ions in our DFT code (182 atoms): 1,195 s on 32 vCPUs (AMD EPYC).", "r²SCAN+rVV10 dielectric response of the bulk crystal in our DFT code (2 atoms): 13 s on 16 vCPUs (AMD EPYC)."]}